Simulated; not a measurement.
{"formula": "Pb2BrF3", "space_group": "C2/m", "property": "electric field gradients and quadrupole couplings", "method": {"name": "r²SCAN", "program": "dft", "known_error": "In our tests on 74 crystals, 83 quadrupole couplings of various elements lay typically 10% from the measured ones, and within 25% four times in five, though small ones can be far off."}, "notes": ["The gradients are for atoms at rest. Vzz is the tensor's principal value of largest size. A coupling is the size of eQVzz/h, for the isotope's tabulated quadrupole moment Q (Stone, IAEA, INDC(NDS)-0833, 2021). A site's number counts its element's sites in the structure's order.", "Spin–orbit coupling is left out, which can move the gradients at and beside Pb. In our tests it moved some heavy elements' by next to nothing, and Bi's in Bi₂Se₃ by over half.", "We haven't compared a gradient at Pb1 and Pb2 with measurement, so the known error doesn't cover it.", "The remaining notes are on the crystal's structure and ground state.", "Without spin–orbit coupling, the gap in r²SCAN of a halide of Tl or Pb is typically about 10% too narrow.", "With spin–orbit coupling a gap in r²SCAN is usually too narrow, so it needn't be nearer the real one than the gap without."], "caution": "The crystal's structure or ground state is in some doubt; see the notes after the results.", "values": {"sites": {"Pb1": {"Vzz_1e21_V_per_m2": -8.07, "asymmetry": 0.74}, "Pb2": {"Vzz_1e21_V_per_m2": 11.7, "asymmetry": 0.32}, "Br": {"Vzz_1e21_V_per_m2": -4.87, "asymmetry": 0.28, "Vzz_axis": "along its bonds to F and Pb", "isotope": "79Br", "quadrupole_coupling_size_MHz": 36.4, "highest_NQR_line_MHz": 18.4}, "F1": {"Vzz_1e21_V_per_m2": 3.36, "asymmetry": 0.55}, "F2": {"Vzz_1e21_V_per_m2": 1.99, "asymmetry": 0.31}, "F3": {"Vzz_1e21_V_per_m2": -5.61, "asymmetry": 0.24}}}, "structure": {"cell": {"a": 16.726, "b": 4.313, "c": 7.861, "beta": 119.78}, "sites": [["Pb", "4i", 0.0211, 0, 0.2735], ["Pb", "4i", 0.2953, 0, 0.765], ["Br", "4i", 0.3571, 0, 0.2588], ["F", "4i", 0.0908, 0, 0.05], ["F", "4i", 0.1933, 0, 0.4206], ["F", "4i", 0.4387, 0, 0.7748]], "relaxed_in": "r²SCAN", "starting_structure": "a calculated one from the Alexandria database"}, "ground_state": {"method": "r²SCAN", "program": "dft", "energy_above_hull_meV_per_atom": 16, "magnetic_order": "none"}, "notes_on_the_results": {"notes": ["By Löwdin's projections, Br's p orbital along the axis of Vzz holds 1.87 electrons, and the two across it 1.81 each on average. These counts move charge from anions to cations, so they compare only between sites with like neighbours, and to about 0.03 electron. In our tests an imbalance of under 0.2 electron followed the gradient poorly.", "The remaining notes are on the crystal's structure and ground state.", "Started from a learned potential's guess instead, DFT relaxes the crystal into another form, with space group C2/m and 20.29 Å³ per atom, which is 4 meV per atom lower."]}, "run_times": {"this_property": ["r²SCAN single point with electric field gradients (12 atoms, 160 k-points): 30 s on 4 vCPUs (Intel Xeon).", "r²SCAN single point (12 atoms, 160 k-points): 33 s on 4 vCPUs (Intel Xeon).", "Together these used 4.2 vCPU-minutes."]}}